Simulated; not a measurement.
{"formula": "RhSi2O(PO4)3", "space_group": "P321", "property": "Bader charges", "method": {"name": "r²SCAN, with Bader's analysis of the density", "program": "our DFT code", "known_error": "In our tests on over 100 crystals, our DFT code's and VASP's mean charges of an element differed by 0.01 e in the median, and by about 0.3 e at most, in perchlorates, where our DFT code's match a calculation with all the electrons."}, "notes": ["Sites are numbered by element in the order of the structure's list, and are given only where an element's atoms differ by 0.05 e or more.", "A Bader charge is not an oxidation state: in a salt it's usually smaller, and in an alloy it also counts how the atoms share the space.", "Our own script averages the atoms' charges, and gives any maximum of the density on a bond between two like atoms of a non-metal or metalloid to those atoms.", "The remaining notes are on the crystal's structure and ground state.", "In our tests on compounds of Rh, Ir, Pd, Pt or Au with oxygen or a halogen, the gap in r²SCAN was typically 30 to 50% narrower than HSE06's, which may itself be too wide."], "structure": {"cell": {"a": 8.124, "c": 8.752}, "sites": [["Rh", "2c", 0, 0, 0.2455], ["Si", "2d", "1/3", "2/3", 0.1343], ["Si", "2d", "1/3", "2/3", 0.4991], ["P", "3e", 0.2871, 0, 0], ["P", "3f", 0.7193, 0, 0.5], ["O", "2d", "1/3", "2/3", 0.3171], ["O", "6g", 0.0986, 0.8601, 0.3734], ["O", "6g", 0.1029, 0.2438, 0.8775], ["O", "6g", 0.1462, 0.4818, 0.0726], ["O", "6g", 0.153, 0.6755, 0.5693]], "relaxed_in": "r²SCAN", "starting_structure": "a calculated one from the Materials Project"}, "values": {"mean_charges_e": {"Rh": 1.56, "Si": 3.38, "P": 3.9, "O": -1.54}, "charges_of_unlike_sites_e": {"O1": -1.68, "O2": -1.42, "O3": -1.42, "O4": -1.65, "O5": -1.63}, "mean_basin_volumes_Å3": {"Rh": 11.7, "Si": 2.7, "P": 2.8, "O": 16.3}}, "ground_state": {"method": "r²SCAN", "program": "our DFT code", "energy_above_hull_meV_per_atom": 6, "magnetic_order": "none"}, "notes_on_the_results": {"notes": ["The basins leave out 5% of the cell, where the density is under 0.001 electrons per bohr³."]}, "run_times": {"this_property": ["Our DFT code, r²SCAN single point with Bader charges (38 atoms, 5×5×5 k-mesh): 24 s on 16 vCPUs (AMD EPYC)."]}}